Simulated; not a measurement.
{"formula": "CsKTcI6", "space_group": "P312", "property": "refractive index and optical absorption", "method": {"name": "r²SCAN+rVV10 by independent particles, moved to HSE06's gap, without excitons, local fields, phonons or spin–orbit coupling", "program": "dft", "known_error": "We have no test on magnets, and in our tests on 54 other crystals with direct gaps over 1.2 eV, it missed the refractive index measured below the gap by 3% on average."}, "notes": ["In a magnet one shift for all transitions is crude, and those within an ion's own shell, which colour many such crystals, are missing. If p, d or f levels of I form a band edge, spin–orbit coupling mixes them, which can brighten a weak or forbidden transition, though not one that parity forbids.", "Spin–orbit coupling, which is left out, may change the gap and this spectrum.", "The onsets share the error of HSE06's gap. In our one test on a magnet of a 4d or 5d metal HSE06's gap was about 2 eV wider than the measured one, and in 44 magnetic insulators of 3d metals it missed by 0.7 eV on average.", "The remaining notes are on the crystal's structure and ground state.", "Without a U, the gap in r²SCAN+rVV10 of a compound with moments on an open d shell can be several times too narrow.", "With spin–orbit coupling a gap in r²SCAN+rVV10 is usually too narrow, so it needn't be nearer the real one than the gap without.", "r²SCAN+rVV10 can choose the wrong magnetic order, or give one to a crystal that really has none."], "caution": "Some of these results are doubtful; see the notes after them.", "values": {"refractive_index_at_long_wavelengths": 2.05, "electronic_permittivity": 4.19, "refractive_index_at_589_nm": 2.39, "refractive_index_at_589_nm_by_polarisation": {"across c": 2.32, "along c": 2.51}, "birefringence_at_long_wavelengths": 0.037, "birefringence_at_589_nm": 0.188, "abbe_number": null, "onset_of_direct_absorption_at_1_per_μm_eV": 2.26, "onset_above_band_gap_eV": 0.05, "onset_of_direct_absorption_at_10_per_μm_eV": 2.38, "direct_absorption_at_589_nm_per_μm": 0, "efficiency_of_an_ideal_solar_cell_0.5_μm_thick_by_direct_absorption_percent": 17.0}, "structure": {"cell": {"a": 8.387, "c": 7.221}, "sites": [["Cs", "1a", 0, 0, 0], ["K", "1d", "1/3", "2/3", 0.5], ["Tc", "1f", "2/3", "1/3", 0.5], ["I", "6l", 0.4065, 0.0633, 0.7226]], "relaxed_in": "r²SCAN+rVV10", "starting_structure": "a calculated one from the Alexandria database"}, "ground_state": {"method": "r²SCAN+rVV10", "program": "dft", "energy_above_hull_meV_per_atom": 126, "magnetic_order": "antiferromagnetic"}, "notes_on_the_results": {"notes": ["Every transition is moved up by 0.74 eV, which makes the least direct gap 2.23 eV, as in HSE06. That is also its band gap, to within 0.02 eV.", "The transition across r²SCAN+rVV10's least direct gap is forbidden or nearly so: its Kane energy 2|p|²/m is under 0.01 eV. The first transition at that point whose mean Kane energy is 1 eV or more lies 2.77 eV higher.", "The polarisations' onsets lie close together: their spread, from where one reaches 1 per μm to where all do, is 0.03 eV.", "Up to 9 eV, the mean ε₂, smoothed by 0.1 eV, has peaks of 3.9 at 2.9 eV, 5.3 at 5.0 eV, 4.5 at 5.7 eV and 4.5 at 8.3 eV.", "The mean index doesn't rise from 656 nm to 486, where it is 2.26 and 2.20, so it has no Abbe number.", "Sunlight (AM1.5G) offers 10.3 mA/cm² above the band gap of 2.22 eV, of which a film 500 nm thick on a mirror, with no reflection at its front, absorbs 9.6. With only the radiative loss of a perfect absorber with that gap, a film's efficiency would be 17.0%.", "The order of its spins splits polarisations that the given structure makes alike, so the spread of the onsets is unsure, and the birefringence may owe something to that order.", "The remaining notes are on the crystal's structure and ground state.", "The ground state's band edges weren't searched for again with spin–orbit coupling, so its gap with that may be too wide."]}, "run_times": {"this_property": ["HSE06 single point with band energies (18 atoms, 12 k-points, bands at 5 k-points, spin-polarised): 3.9 min on 32 vCPUs (Intel Xeon).", "r²SCAN+rVV10 single point with independent-particle optics (18 atoms, 48 k-points, 287 bands, k·p interpolation between the k-points, spin-polarised): 6.4 min on 16 vCPUs (Intel Xeon).", "r²SCAN+rVV10 single point with independent-particle optics (18 atoms, 48 k-points, 1 k-point for the optics, 45 empty bands, spin-polarised): 2.1 min on 16 vCPUs (Intel Xeon).", "Together these used 4.3 vCPU-hours."]}}